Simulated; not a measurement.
{"material": "amorphous Sb₉Se₉₁", "family": "selector and phase-change alloys", "design": {"base": "Se", "second": "Sb", "second_percent": 9, "third": null, "third_percent": 0, "fourth": null, "fourth_percent": 0}, "nominal_atomic_percent": {"Sb": 9.0, "Se": 91.0}, "method": "A learned potential (a NEP) made 4 melts of about 101 atoms at 1400 K. The DFT code then cooled them on r²SCAN+rVV10's own forces, from 1200 to 300 K at 14 K/ps under 0.3 GPa, at Γ, with large-core PAW datasets, a cutoff of 300 eV, a smearing of 0.15 eV, steps of 10 fs and a loose convergence of the electrons. It then relaxed the atoms and the volume at 0 K, with its usual datasets. The load was chosen to bring six trial glasses near their measured densities when a learned potential cooled them. So fast a quench leaves more disorder than a real glass has, and the composition may really crystallise or unmix. The DFT code calculated the cells in r²SCAN+rVV10 at Γ, without spin. A cell counts as relaxed if no force is over 0.15 eV/Å. A learned potential proposes how the ions follow a strain or a field, and directions in which it slides are pinned. That can leave one cell's modulus a fifth too high. The moduli are Voigt's averages, an upper bound. Neighbours are counted within 0.4 Å of the sum of their covalent radii but not across four-membered rings, and their means are over the atoms. The mean bond length averages each kind of bond's median. The formation energy is from the elements' crystals, in the same build and at the same cutoff but on their own k-meshes, with no correction. The electrons' responses are plain r²SCAN's. ε∞ and the Born charges are by perturbation theory, on a shifted 2×2×2 mesh. The spectrum is the DFT code's, of independent electrons on a 2×2×2 mesh, with the empty bands raised by HSE06's shift. Tauc's line is fitted where α is 100,000 to 400,000 per cm. The index is at 1550 nm, from that spectrum alone. The index leaves out the defects' absorption, below the Tauc gap or under 0.25 eV in r²SCAN. From that cut up to the foot of the range of Tauc's fit, or to 0.2 eV above the cut if that is higher, ε₂ is capped by a curve of Tauc's form, (1 − cut/E)², which is scaled to meet the spectrum there, so that ε₂ falls to zero with no step. That shape is a choice. The index's standard error holds the cut and the cap still. A nearly gapless cell's index can be a fifth from the others'. In plain r²SCAN the mean gap of the cells is 0.99 eV at Γ, but 0.94 eV on the spectrum's mesh, so a gap at Γ can overstate a cell's band gap.", "check_against_measurements": "None of these values has been checked against measurements.", "density_g_per_cm3": {"mean": 4.365, "standard_error": 0.041, "cells": 4}, "youngs_modulus_gpa": null, "refractive_index": {"mean": 2.653, "standard_error": 0.033, "cells": 4}, "static_dielectric_constant": {"mean": 9.088, "standard_error": 0.431, "cells": 4}, "tauc_gap_ev": {"mean": 1.52, "standard_error": 0.036, "cells": 4}, "mean_coordination": {"mean": 2.094, "standard_error": 0.008, "cells": 4}, "mean_bond_length_angstrom": {"mean": 2.42, "standard_error": 0.004, "cells": 4}, "formation_energy_ev_per_atom": {"mean": 0.025, "standard_error": 0.001, "cells": 4}, "reuss_lower_bound_on_youngs_modulus_gpa": null, "neighbours": {"Sb": {"Se": {"number": 3.083, "median_distance_angstrom": 2.611}}, "Se": {"Sb": {"number": 0.302, "median_distance_angstrom": 2.611}, "Se": {"number": 1.695, "median_distance_angstrom": 2.352}}}, "spectrum": {"note": "Near and below the gap it includes the defect states that so fast a quench leaves. There one cell's transition can dominate, and so coarse a mesh can exaggerate it.", "photon_energy_ev": [0.5, 1.0, 1.5, 2.0, 2.5, 3.0, 3.5, 4.0, 4.5], "epsilon_2": [0.0, 0.014, 0.324, 1.429, 4.302, 6.534, 7.936, 8.641, 8.363]}, "each_cells_hse06_gap_between_levels_at_gamma_ev": [1.91, 0.949, 1.02, 1.882], "hse06_shift_of_the_spectrum_ev": 0.543, "each_cells_refractive_index": [2.644, 2.735, 2.657, 2.572], "notes_on_the_results": {"why_null": "Values of youngs_modulus_gpa and reuss_lower_bound_on_youngs_modulus_gpa that aren't known to be sound are left out.", "remarks": ["HSE06's highest filled and lowest empty levels at Γ may be a defect's.", "HSE06's shift is how much further apart it puts the six levels on each side of the gap, on average, than r²SCAN does.", "Tauc's line is fitted to the cells' mean r²SCAN spectrum of independent electrons, raised by HSE06's shift, where α is 100,000 to 400,000 cm⁻¹.", "The cells that have a spectrum have a mean density of 4.365 g/cm³.", "The index depends on the place and the shape of its cut. With a linear ramp from 0.2 eV below the cut to 0.2 eV above it, in place of the cap, it would be 2.657."]}, "run_times": ["melt and quench on a learned NEP in LAMMPS, and an anneal on PET-MAD-S 1.6, of which only 4 hot melts are used here, 6 runs (97 to 104 atoms): 864 to 1,100 s each on 4 vCPUs (AMD EPYC, Intel Xeon).", "r²SCAN+rVV10 dynamics in the DFT code, for one of a quench's four stages, 16 runs (98 to 104 atoms): 163 to 216 s each on one H100.", "r²SCAN+rVV10 relaxation, 4 runs (98 to 104 atoms): 217 to 299 s each on 8 vCPUs (AMD EPYC, Intel Xeon).", "r²SCAN optical spectrum and HSE06 levels in the DFT code, 4 runs (98 to 104 atoms): 123 to 284 s each on 16 vCPUs (AMD EPYC, Intel Xeon).", "r²SCAN+rVV10 elastic constants in the DFT code, with the ions' moves proposed by the learned potential PET-MAD-S 1.6, 4 runs (98 to 104 atoms): 201 to 417 s each on 16 vCPUs (AMD EPYC, Intel Xeon).", "r²SCAN response to a field in the DFT code, 4 runs (98 to 104 atoms): 20 to 28 s each on one H100.", "r²SCAN+rVV10 force constants in the DFT code, along moves proposed by the learned potential PET-MAD-S 1.6, 4 runs (98 to 104 atoms): 130 to 321 s each on 16 vCPUs (AMD EPYC, Intel Xeon)."]}